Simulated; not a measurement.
{"formula": "CrMnFeGe", "space_group": "I-4m2", "property": "electric field gradients and quadrupole couplings", "method": {"name": "r²SCAN", "program": "dft", "known_error": "In our tests on 74 crystals, none a known magnet or with a U, 83 quadrupole couplings lay typically 10% from the measured ones, but small ones can be far off, and in four salts with nearly degenerate d orbitals Fe's Mössbauer splittings were mostly 1.6 to 3 times too large."}, "notes": ["The gradients are for atoms at rest. Vzz is the tensor's principal value of largest size. A coupling is the size of eQVzz/h, for the isotope's tabulated quadrupole moment Q (Stone, IAEA, INDC(NDS)-0833, 2021).", "The gradients are those of the magnetic state, whose order, uneven filling of the orbitals or slight distortion can give a site a gradient or an asymmetry that the structure's symmetry forbids. Where it makes a site's atoms differ, the largest is given. An NQR line leaves out the hyperfine field of that order, which would split it.", "The remaining notes are on the crystal's structure and ground state.", "r²SCAN puts the magnetic metals Cr, Fe and Co too low in energy beside many of their compounds, so one that has been made can seem unstable, most of all where that element is among its competing phases.", "r²SCAN can give a metal moments that are too large, or that the real one lacks, and can choose the wrong order."], "caution": "Some of these results are doubtful; see the notes after them.", "values": {"sites": {"Cr": {"Vzz_1e21_V_per_m2": -0.28, "asymmetry": 0.0, "isotope": "53Cr", "quadrupole_coupling_size_MHz": 1.03, "highest_NQR_line_MHz": 0.513}, "Mn": {"Vzz_1e21_V_per_m2": 2.12, "asymmetry": 0.0, "Vzz_axis": "along c", "isotope": "55Mn", "quadrupole_coupling_size_MHz": 16.9, "highest_NQR_line_MHz": 5.07}, "Fe": {"Vzz_1e21_V_per_m2": 7.15, "asymmetry": 0.0}, "Ge": {"Vzz_1e21_V_per_m2": 4.42, "asymmetry": 0.0, "isotope": "73Ge", "quadrupole_coupling_size_MHz": 20.9, "highest_NQR_line_MHz": 3.49}}}, "structure": {"cell": {"a": 3.781, "c": 7.541}, "sites": [["Cr", "2a", 0, 0, 0], ["Mn", "2c", 0, 0.5, 0.25], ["Fe", "2d", 0, 0.5, 0.75], ["Ge", "2b", 0, 0, 0.5]], "relaxed_in": "r²SCAN", "starting_structure": "a calculated one from the Open Quantum Materials Database"}, "ground_state": {"method": "r²SCAN", "program": "dft", "energy_above_hull_meV_per_atom": 84, "magnetic_order": "ferrimagnetic"}, "notes_on_the_results": {"notes": ["By Löwdin's projections, Mn's d orbitals hold 5.72 electrons, and dxy + dx²−y² − (dxz + dyz)/2 − dz² is +0.08, with z along the axis of Vzz. These counts move charge from anions to cations, so they compare only between sites with like neighbours, and to about 0.03 electron. A positive imbalance makes Vzz more positive, but uneven p orbitals, which aren't counted, often outweigh it.", "At Cr, Fe and Ge, a coarser mesh of k-points may change the gradient by up to a quarter, or by 0.04 × 10²¹ V/m² where it is small.", "The remaining notes are on the crystal's structure and ground state.", "The crystal's relaxation began in space group F-43m with 4 atoms in the primitive cell, and didn't keep that symmetry."]}, "run_times": {"this_property": ["r²SCAN single point with electric field gradients, 2 runs (8 atoms, spin-polarised): 5.3 min (1,728 k-points) and 17 min (3,584 k-points) on 4 vCPUs (Intel Xeon).", "r²SCAN single point (8 atoms, 810 k-points, spin-polarised): 2.1 min on 4 vCPUs (Intel Xeon).", "Together these used 97 vCPU-minutes."]}}